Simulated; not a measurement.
{"formula": "GdFeO3", "space_group": "Pnma", "property": "the electronic and static permittivities, Born charges and optical vibrations at Γ", "method": {"name": "the dielectric response, starting from the crystal as relaxed in PBE+U (U = 3.5 eV on Fe)", "program": "our DFT code", "run_in": "PBE+U", "as_run": ["Our DFT code calculated the response to a field and the vibrations at Γ by perturbation theory in PBE+U, for the relaxed crystal, in its magnetic order and averaged over that order's domains."], "by_quantity": ["birefringence: PBE+U, of the electrons alone, at long wavelengths; in size", "refractive index: PBE+U, of the electrons alone, at long wavelengths"], "in_general": "Perturbation theory gives the electronic permittivity and, except in most magnets, the Born charges. Where it can't take the ground state's functional, another stands in. Harmonic vibrations give the ions' part. Against measurements, r²SCAN's electronic permittivity was typically 5% off (HSE06's 2%), at worst 31% high or 66% low, and the top frequency 3%. Across 120 crystals, r²SCAN's static permittivity was typically 4% off below 20, and 21% above. Our DFT code gives the electrons' response and force constants. A repeat uses VASP. Our own scripts take slopes where runs give only forces or Berry phases, impose symmetry and sum rules, find the modes, and apply Gonze and Lee's formulas."}, "notes": ["Our DFT code calculated the response to a field and the vibrations at Γ by perturbation theory in PBE+U, for the relaxed crystal, in its magnetic order and averaged over that order's domains."], "structure": {"cell": {"a": 5.671, "b": 7.757, "c": 5.385}, "sites": [["Gd", "4c", 0.0651, 0.25, 0.4821], ["Fe", "4a", 0, 0, 0], ["O", "4c", 0.4623, 0.25, 0.6081], ["O", "8d", 0.1979, 0.5561, 0.6963]], "relaxed_in": "PBE+U (U = 3.5 eV on Fe)", "starting_structure": "a measured one from the Crystallography Open Database"}, "values": {"electronic_permittivity": 6.62, "static_permittivity": 32.3, "refractive_index": 2.572, "birefringence": 0.068, "lowest_optical_vibration_at_Γ_in_cm⁻¹": 75, "highest_vibration_at_Γ_without_the_longitudinal_shift_in_cm⁻¹": 596, "highest_vibration_at_Γ_with_the_longitudinal_shift_in_cm⁻¹": 596}, "notes_on_the_results": {"notes": ["Electronic permittivity ε∞, with the ions held: 6.81 along a, 6.45 along b and 6.59 along c, with a mean of 6.62. Well below the gap and above the vibrations, the mean gives a refractive index of 2.572, and the birefringence is 0.068.", "Born charges in e, as means over directions: Gd +4.03, Fe +4.09, O1 −2.72 (principal values −3.30, −2.90 and −1.98), O2 −2.70 (principal values −3.46, −2.43 and −2.21).", "Static permittivity, with the ions free and the cell held: 30.5 along a, 33.4 along b and 33.1 along c, with a mean of 32.3. Of the 25.7 that the ions add to the mean, 4.06 comes from the vibration at 141 cm⁻¹ (kinetic energy 51% O, 31% Gd and 19% Fe), 3.50 from that at 228 cm⁻¹ (67% Fe and 29% O) and 3.17 from that at 217 cm⁻¹ (53% O and 45% Fe). The lowest vibration that adds 0.1 or more is at 102 cm⁻¹ (79% Gd and 18% Fe), and adds 0.18. The polar vibrations' mean frequency, weighted by what each adds and taken over inverse squares, is 202 cm⁻¹.", "Optical vibrations at Γ, without the longitudinal shift, run from 75 to 596 cm⁻¹, and number 57. The lowest one's kinetic energy is 83% Gd, and the highest one's 100% O. With the field that a long polar wave brings, the polar vibrations reach 582 cm⁻¹ at most, so the highest frequency is still the 596 of one that isn't polar."]}, "run_times": {"this_calculation": ["Our DFT code, PBE+U DFPT Γ-point phonons, permittivity and Born charges with their ground state (20 atoms, 72 k-points, 288-point k-mesh for the field's response in a reduced basis, spin-polarised): 35 min on 16 vCPUs (AMD EPYC)."]}}